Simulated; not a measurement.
{"formula": "Ni6SiS2", "space_group": "I4mm", "property": "magnetocrystalline anisotropy and orbital moments", "method": {"name": "r²SCAN with spin–orbit coupling, in the projected form, by second variation, summed by tetrahedra", "program": "dft", "known_error": "On 20 ferromagnetic metals in our tests, given their measured structures and orders, it had the measured easy direction for 16 and the anisotropy constant within a factor of two for 10, but another order can reverse its sign. r²SCAN has no unique form for spins that can tilt. On 60 random magnets with small cells, in the DFT code but with smearing, older PAW data and coarser k-meshes, the spin–orbit part in its multicollinear form, which we trust less, differed from the projected form's by a median of 21%, and had the other sign for 6. In the projected form, second variation came within 10% of self-consistent runs for 56 of the 58 of those that had both."}, "notes": ["The anisotropy is for 0 K, and includes the dipolar energy. We haven't tested the orbital moments against measurements."], "caution": "The crystal's structure or ground state is in some doubt; see the notes after the results.", "values": {"anisotropy_constant_MJ_per_m3": 0.0075, "anisotropy_energy_meV_per_magnetic_atom": 0.005, "easy_axis": "[0 1 −0.64]", "hard_axis": "[0 1 0.06]", "direction_is_clear_of_the_k_point_error": false, "orbital_moments_μB": {"spins along [0 1 −0.64]": {"Ni2": 0.053}, "spins along a": {"Ni2": 0.029}}}, "structure": {"cell": {"a": 3.484, "c": 17.706}, "sites": [["Ni", "2a", 0, 0, 0], ["Ni", "2a", 0, 0, 0.292], ["Ni", "4b", 0, 0.5, 0.0973], ["Ni", "4b", 0, 0.5, 0.4022], ["Si", "2a", 0, 0, 0.4981], ["S", "2a", 0, 0, 0.1723], ["S", "2a", 0, 0, 0.8188]], "relaxed_in": "r²SCAN", "starting_structure": "a calculated one, made by putting other elements into a structure from the Materials Project or the Crystallography Open Database and relaxing it with the learned potential PET-OMat"}, "ground_state": {"method": "r²SCAN", "program": "dft", "energy_above_hull_meV_per_atom": 39, "magnetic_order": "antiferromagnetic"}, "notes_on_the_results": {"notes": ["In the calculated order, spins are opposed in half of the Ni2–Ni2 pairs at 3.48 Å and in all at 4.93 Å. An element's sites are numbered as they come in the structure. The real crystal's pattern can be another.", "Spin–orbit coupling is added to the collinear state by second variation. In r²SCAN the spin moments within atomic spheres are Ni2 ±0.41 μB.", "The easiest direction comes out as [0 1 −0.64]. Spins along a cost 0.0050 meV per magnetic atom more, and along [0 1 0.06], the hardest, 0.0178. The barrier between the first two is K = 0.0075 MJ/m³, to within about 0.0063 from the k-points and how they are summed. K is too near its error, so which direction is easier isn't settled. The order has less symmetry than the crystal, and this is for the domain whose spins are reversed by the shortest step along b and kept by that along a.", "In meV per magnetic atom, the energy along a less that along [0 1 −0.64] is made of +0.0140 from spin–orbit coupling in second variation with smearing, −0.0085 from removing the smearing and −0.0005 from the dipolar fields between the atoms (without a sample's shape). Half the change in each element's spin–orbit energy is Ni +0.0125, Si +0.0000, S +0.0003. That splits what two elements cause together equally between them, and would add up to the first part if second order were exact. The shares leave out what removing the smearing adds, so they are at best a rough guide to which element causes the anisotropy.", "Orbital moments are means over a site's atoms, projected on orthogonalised (Löwdin) atomic orbitals, in second variation, and positive where parallel to the atom's spin.", "The dipolar part is summed over the spin density of the run without spin–orbit coupling. It leaves out each atom's field on itself, taking an atom to be all the points that lie nearest to it.", "In its projected form, r²SCAN sees the spin density only along the direction that is being tested, so a tilt of the spins away from that direction has no exchange field.", "The finest k-mesh has 1,800 points. The directions' energies are summed on it by tetrahedra, which have no smearing but converge more slowly with the k-mesh. The density, the spin and orbital moments and the elements' shares have a Gaussian smearing of 0.1 eV. The PAW data and the cutoff, of 528 eV, are the defaults of the DFT code.", "The remaining notes are on the crystal's structure and ground state.", "Only some starts reach its moments, and DFT often gives such a metal moments that the real one lacks, so this one's may not be real."]}, "run_times": {"this_property": ["r²SCAN single point (18 atoms, 225 k-points, spin-polarised): 31 s on 8 vCPUs (Intel Xeon).", "NumPy and SciPy, dipolar sum over the spin density: 5 s on 8 vCPUs (Intel Xeon).", "r²SCAN single point with force-theorem magnetic anisotropy, continued from the converged state (18 atoms, 225 k-points, 1,800-point k-mesh for the non-self-consistent bands, spin-polarised): 20 min on 8 vCPUs (Intel Xeon).", "Together these used 2.8 vCPU-hours."]}}